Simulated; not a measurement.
{"formula": "La2MnPd3As4", "space_group": "P-4m2", "property": "relaxed structure and formation energy", "method": {"name": "r²SCAN", "program": "dft", "known_error": "On magnetic metals in our tests, it missed measured formation enthalpies by 0.08 eV per atom and volumes by 2% on average. Its competing phases and elements may have used any of our builds. Put on one zero, their energies agreed within 0.13 meV per atom in nine of ten, but about one magnetic run in fifty ended in another state."}, "notes": ["A learned potential took the relaxation's first steps, and DFT finished it. No distortion of lower symmetry was looked for, except any that an order of spins or orbitals brings, so the crystal may be unstable against one.", "The hull is built from a list of measured and predicted phases of these elements, in the same method. Most of those were relaxed by a learned potential and then loosely by DFT, which in a few left the potential's cell as it was.", "In our tests the cohesive energies of 22 transition metals missed by 0.4 eV per atom on average, and a compound carries its elements' errors in proportion.", "The states at the Fermi level are averaged over about 0.1 eV.", "A label such as Pd1 counts that element's sites, in the structure's order.", "Our list of phases has no other structure of this formula, so none was compared.", "r²SCAN can give a metal moments that are too large, or that the real one lacks, and can choose the wrong order."], "values": {"formation_energy_eV_per_atom": -0.983, "energy_above_hull_meV_per_atom": 34, "cohesive_energy_eV_per_atom": 4.47, "band_gap_eV": 0.0, "states_at_fermi_level_per_eV_per_atom": 0.37, "unenhanced_sommerfeld_coefficient_mJ_per_K2_per_mol_of_atoms": 0.87, "density_g_per_cm3": 7.96, "volume_Å3_per_atom": 19.87, "magnetic_order": "antiferromagnetic", "kind_of_order_is_decided_in_this_method": true, "net_moment_μB_per_formula_unit": 0.0, "dimensions_of_bonding": 3, "is_polar": false, "nearest_neighbours_Å": {"Pd–As": 2.52, "Mn–As": 2.6, "La–As": 3.3}, "neighbours": {"La": "8 As (4 at 3.30 and 4 at 3.37 Å), 6 Pd (4 at 3.37 and 2 at 3.44 Å) and 2 Mn at 3.44 Å [1 more As at 4.01 Å]", "Mn": "4 As at 2.60 Å, 4 Pd at 3.12 Å and 4 La at 3.44 Å [MnAs₄ tetrahedron, angles 106 to 116°]", "Pd1": "4 As at 2.60 Å, 4 Mn at 3.12 Å and 4 La at 3.44 Å [PdAs₄ tetrahedron, angles 106 to 116°]", "Pd2": "5 As at 2.52 Å and 4 La at 3.37 Å [distorted PdAs₅ square pyramid]", "As1 and As2": "4 Pd at 2.52 Å and 4 La at 3.30 Å", "As3": "3 Pd (1 at 2.52 and 2 at 2.60 Å), 2 Mn at 2.60 Å and 4 La at 3.37 Å"}, "shortest_distances_of_other_pairs_Å": {"Pd–Pd": 3.94}, "lowest_mixture_of_other_formulas": [{"formula": "LaPd2As2", "space_group": "P4/nmm", "share_of_atoms": 0.667, "formation_energy_eV_per_atom": -1.013, "structure_is_by_analogy": true}, {"formula": "LaAs", "space_group": "Fm-3m", "share_of_atoms": 0.133, "formation_energy_eV_per_atom": -1.838, "structure_is_from": "the Materials Project"}, {"formula": "MnAs", "space_group": "P6_3/mmc", "share_of_atoms": 0.133, "formation_energy_eV_per_atom": -0.446, "structure_is_from": "the Materials Project"}, {"formula": "MnPd", "space_group": "P4/mmm", "share_of_atoms": 0.067, "formation_energy_eV_per_atom": -0.544, "structure_is_from": "the Materials Project"}], "energy_above_that_mixture_meV_per_atom": 34}, "structure": {"cell": {"a": 4.416, "c": 10.185}, "sites": [["La", "2g", 0, 0.5, 0.2586], ["Mn", "1a", 0, 0, 0], ["Pd", "1b", 0.5, 0.5, 0], ["Pd", "2g", 0, 0.5, 0.6182], ["As", "1c", 0.5, 0.5, 0.5], ["As", "1d", 0, 0, 0.5], ["As", "2g", 0, 0.5, 0.8653]], "relaxed_in": "r²SCAN", "before_relaxation": {"source": "a calculated one from the Alexandria database", "space_group": "P-4m2", "cell": {"a": 4.432, "c": 10.177}, "sites": [["La", "2g", 0, 0.5, 0.258], ["Mn", "1a", 0, 0, 0], ["Pd", "1b", 0.5, 0.5, 0], ["Pd", "2g", 0, 0.5, 0.6221], ["As", "1c", 0.5, 0.5, 0.5], ["As", "1d", 0, 0, 0.5], ["As", "2g", 0, 0.5, 0.8686]]}}, "notes_on_the_results": {"notes": ["Through its 8 As, La shares faces with 4 La and 5 Pd, edges with 4 La, 2 Mn and 2 Pd, and corners with 4 La, 4 Mn and 8 Pd. Through its 4 As, Mn shares edges with 4 La and 4 Pd, and corners with 8 La, 4 Mn (Mn–As–Mn 116°) and 4 Pd. Through its 4 As, Pd1 shares edges with 4 La and 4 Mn, and corners with 8 La and 8 Pd (Pd–As–Pd 116 to 122°). Through its 5 As, Pd2 shares faces with 5 La, edges with 4 Pd, and corners with 4 La, 2 Mn and 6 Pd (Pd–As–Pd 122 to 123°).", "The formation energy is relative to double hcp La, antiferromagnetic δ-Mn (lower in r²SCAN than its usual form), fcc Pd (ferromagnetic in r²SCAN, unlike the real metal; the moments lower that metal by about 10 meV per Pd atom) and black As (not its usual form)."]}, "run_times": {"relaxation_and_ground_state": ["The learned potential PET-OMat, first guess at the structure, which DFT may not use (10 atoms): 10 s on 4 vCPUs (AMD EPYC).", "r²SCAN single point, 4 runs (10 atoms, spin-polarised): from 14 s (64 k-points) to 53 s (432 k-points) on 4 vCPUs (AMD EPYC), summing to 2.0 min.", "r²SCAN single point, 8 runs (spin-polarised): from 19 s (20 atoms, 128 k-points, light settings) to 52 s (40 atoms, 81 k-points, light settings) on 16 vCPUs (AMD EPYC), summing to 4.2 min.", "r²SCAN relaxation, 2 runs (spin-polarised): 20 s (10 atoms, 196 k-points, 5 steps) and 55 s (20 atoms, 100 k-points, 6 steps) on 16 vCPUs (AMD EPYC).", "r²SCAN single point with band energies (20 atoms, 243 k-points, bands at 60 k-points, spin-polarised): 72 s on 16 vCPUs (AMD EPYC).", "Together these used 1.9 vCPU-hours."]}}